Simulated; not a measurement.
{"material": "amorphous Si₄₇C₂₄H₂₀N₉ at 2.369 g/cm³", "family": "covalent amorphous films", "design": {"base": "Si", "second": "C", "second_percent": 24, "third": "H", "third_percent": 20, "fourth": "N", "fourth_percent": 9, "packing": 97}, "nominal_atomic_percent": {"C": 24.0, "H": 20.0, "N": 9.0, "Si": 47.0}, "method": "One cell of this glass, which learned potentials quenched from the melt and DFT then relaxed. One cell's values scatter about the glass's. Springs hindered gas molecules from forming while it was hot, and where there is Si they also hinder any O from bonding to C or H. The density is an input. So fast a quench leaves far more dangling bonds than a real film has, and the composition may really crystallise or unmix. VASP then calculated the cells in r²SCAN+rVV10 at one k-point, without spin. A cell counts as relaxed if no force is over 0.15 eV/Å. A learned potential proposes how the ions follow a strain or a field, and directions in which it slides are pinned. That can leave one cell's modulus a fifth too high. The moduli are Voigt's averages, an upper bound. Neighbours are counted within 0.4 Å of the sum of their covalent radii but not across four-membered rings, and their means are over the atoms other than hydrogen. The mean bond length averages each kind of bond's median, and leaves out bonds to hydrogen. The formation energy is from the elements' crystals and molecules, whose runs had their own cutoff and k-meshes, with no correction. The electrons' responses are plain r²SCAN's. The spectrum is of independent electrons on a finer mesh, with the empty bands raised by HSE06's shift. The index is at 633 nm, from ε∞ in a finite field, with that spectrum's dispersion. A defect's absorption can pull a cell's index below √ε∞.", "check_against_measurements": {"summary": "Against measurements on deposited films, at their measured densities, this method's mean error, and its root-mean-square error in a change, were: Young's modulus 15% high and 31% (9 cases, and 4 with no value); index 31% high and 76% (10 cases, and 7 with no value); dielectric constant κ 4% low and 23% (13 cases, and 1 with no value). Over amorphous materials of all sorts, they were 1% high and 2% for 50 bond lengths, and 1% high and 13% for 53 coordination numbers. The index did no better than predicting no change. No formation energy or thermal conductivity was compared.", "properties": {"Young's modulus": {"bar": "missed, with an error in a change of 31%, against a bar of 22% and 143% for predicting no change", "least_change_taken_as_resolved": "37%"}, "dielectric constant κ": {"bar": "missed, with an error in a change of 23%, against a bar of 15% and 40% for predicting no change", "least_change_taken_as_resolved": "27%"}, "mean bond length": {"bar": "missed, with an error in a change of 2.7% among films, against a bar of 2% and 22% for predicting no change", "least_change_taken_as_resolved": "4%"}, "mean coordination number": {"bar": "missed, with an error in a change of 13% (15% among films), against a bar of 10% and 69% for predicting no change", "least_change_taken_as_resolved": "17%"}}, "failed": {"refractive index": "an error in a change of 76%, against a bar of 3.5% and 18% for predicting no change"}}, "atoms_in_the_cell": {"C": 28, "H": 24, "N": 10, "Si": 55}, "density_g_per_cm3": 2.369, "youngs_modulus_gpa": 152.483, "mean_coordination": 3.849, "mean_bond_length_angstrom": 1.962, "formation_energy_ev_per_atom": -0.01, "pressure_gpa": -3.676, "static_dielectric_constant": 10.831, "refractive_index": 2.846, "bulk_modulus_gpa": 82.18, "shear_modulus_gpa": 64.028, "electronic_dielectric_constant": 6.959, "hse06_gap_between_levels_at_gamma_ev": 1.084, "failures": [], "structure_from_the_learned_potential": {"cubic_cell_side_angstrom": 11.276, "positions_angstrom": {"C": [[10.886, 0.652, 0.87], [7.611, 10.419, 2.576], [6.756, 6.087, 3.881], [10.295, 8.822, 9.009], [11.196, 10.941, 7.036], [9.347, 8.854, 6.111], [9.696, 1.173, 3.647], [7.524, 9.752, 8.212], [5.982, 7.697, 6.559], [9.292, 3.733, 8.085], [7.018, 4.797, 0.934], [5.794, 10.913, 0.213], [8.111, 1.909, 0.969], [5.5, 2.391, 10.374], [8.438, 0.932, 6.518], [6.45, 4.846, 6.893], [1.167, 10.915, 9.828], [1.665, 5.446, 0.771], [5.106, 8.825, 3.772], [9.5, 0.788, 9.44], [3.891, 5.632, 5.334], [4.511, 5.894, 2.464], [1.863, 2.544, 10.864], [0.726, 2.146, 7.929], [10.123, 3.576, 11.267], [9.942, 11.038, 4.154], [0.691, 4.862, 9.246], [6.3, 7.932, 1.067]], "H": [[9.707, 5.95, 9.791], [5.933, 0.609, 7.998], [0.972, 1.489, 5.179], [5.679, 1.831, 1.727], [11.095, 4.348, 4.594], [8.776, 5.269, 5.601], [8.488, 3.371, 5.309], [3.014, 1.198, 3.705], [2.982, 5.914, 9.747], [2.242, 10.238, 3.438], [2.622, 0.457, 6.583], [8.816, 6.858, 1.117], [5.852, 10.754, 10.399], [3.73, 0.214, 8.598], [4.547, 2.107, 3.755], [0.576, 7.587, 2.237], [11.192, 7.626, 4.455], [3.843, 9.389, 6.174], [5.181, 0.155, 3.286], [3.845, 2.371, 1.367], [0.813, 8.321, 6.86], [2.771, 4.17, 3.413], [7.694, 6.686, 10.314], [10.535, 2.869, 5.769]], "N": [[3.685, 9.108, 1.302], [8.582, 9.865, 11.196], [8.462, 6.72, 7.796], [6.233, 10.434, 5.551], [1.624, 7.887, 10.039], [9.199, 4.608, 2.804], [0.386, 3.131, 2.283], [7.172, 1.738, 3.857], [4.256, 4.461, 11.251], [2.532, 0.271, 1.226]], "Si": [[8.601, 3.822, 1.249], [8.118, 0.999, 2.597], [9.736, 7.945, 4.475], [3.356, 3.783, 5.81], [3.596, 5.766, 0.85], [10.913, 3.443, 7.073], [1.09, 6.203, 2.417], [5.629, 5.229, 8.622], [10.192, 10.04, 0.792], [9.361, 9.725, 3.029], [5.604, 3.214, 6.545], [6.328, 1.428, 0.46], [6.141, 10.415, 3.755], [8.583, 5.857, 3.937], [7.108, 10.964, 6.937], [0.395, 9.182, 10.248], [2.956, 6.006, 6.94], [7.779, 8.256, 7.161], [4.476, 7.896, 0.304], [10.911, 9.13, 7.234], [3.114, 5.633, 3.64], [3.846, 10.632, 0.489], [3.343, 8.756, 3.002], [0.546, 5.641, 7.509], [11.218, 0.564, 8.668], [9.637, 1.638, 11.167], [7.481, 6.606, 0.498], [1.31, 0.751, 0.06], [3.732, 2.819, 11.249], [1.676, 3.222, 9.122], [3.353, 8.369, 9.568], [8.516, 1.949, 4.942], [1.611, 6.142, 10.304], [8.553, 1.899, 8.202], [5.172, 9.027, 5.613], [8.247, 5.092, 7.174], [8.809, 10.105, 9.452], [3.014, 10.621, 9.562], [7.088, 9.731, 0.904], [10.952, 4.478, 3.135], [5.899, 4.23, 10.758], [10.006, 7.034, 8.508], [11.21, 1.441, 2.59], [0.766, 3.706, 0.672], [1.22, 0.935, 6.524], [6.002, 4.768, 2.706], [5.744, 7.353, 2.835], [2.041, 0.43, 2.898], [5.811, 2.776, 4.111], [5.773, 6.07, 5.592], [3.641, 4.059, 8.16], [9.697, 10.798, 5.906], [4.723, 7.279, 7.988], [10.19, 4.419, 9.643], [6.196, 2.041, 8.612]]}}, "structure_relaxed_by_dft": {"cubic_cell_side_angstrom": 11.276, "positions_angstrom": {"C": [[10.889, 0.648, 0.886], [7.639, 10.392, 2.567], [6.741, 6.092, 3.874], [10.301, 8.792, 9.024], [11.169, 10.942, 7.071], [9.345, 8.824, 6.131], [9.747, 1.146, 3.656], [7.508, 9.748, 8.199], [5.958, 7.695, 6.536], [9.261, 3.756, 8.102], [7.035, 4.844, 0.881], [5.78, 10.941, 0.232], [8.122, 1.93, 0.971], [5.515, 2.401, 10.364], [8.421, 0.939, 6.524], [6.414, 4.81, 6.87], [1.149, 10.939, 9.833], [1.665, 5.47, 0.797], [5.096, 8.857, 3.75], [9.471, 0.789, 9.459], [3.87, 5.503, 5.347], [4.511, 5.916, 2.46], [1.852, 2.549, 10.893], [0.685, 2.164, 7.968], [10.138, 3.602, 0.009], [9.985, 10.984, 4.172], [0.664, 4.917, 9.282], [6.274, 7.952, 1.06]], "H": [[9.639, 5.98, 9.803], [5.927, 0.577, 8.046], [0.923, 1.461, 5.191], [5.672, 1.909, 1.719], [11.061, 4.317, 4.612], [8.777, 5.235, 5.613], [8.591, 3.354, 5.251], [3.033, 1.279, 3.692], [2.972, 5.921, 9.757], [2.338, 10.265, 3.478], [2.606, 0.47, 6.606], [8.805, 6.945, 1.158], [5.817, 10.805, 10.408], [3.71, 0.306, 8.592], [4.63, 2.159, 3.644], [0.573, 7.545, 2.335], [11.215, 7.527, 4.547], [3.818, 9.398, 6.153], [5.224, 0.197, 3.237], [3.844, 2.339, 1.373], [0.832, 8.315, 6.851], [2.871, 4.033, 3.291], [7.728, 6.779, 10.303], [10.546, 2.886, 5.788]], "N": [[3.623, 9.12, 1.304], [8.585, 9.866, 11.202], [8.438, 6.702, 7.776], [6.241, 10.436, 5.532], [1.668, 7.933, 10.05], [9.196, 4.634, 2.81], [0.367, 3.14, 2.285], [7.221, 1.691, 3.809], [4.257, 4.47, 11.272], [2.526, 0.277, 1.24]], "Si": [[8.601, 3.834, 1.246], [8.181, 0.962, 2.571], [9.77, 7.908, 4.508], [3.397, 3.522, 5.894], [3.594, 5.782, 0.853], [10.889, 3.46, 7.098], [1.133, 6.18, 2.488], [5.53, 5.201, 8.571], [10.198, 10.022, 0.8], [9.382, 9.701, 3.039], [5.655, 3.15, 6.36], [6.334, 1.455, 0.473], [6.159, 10.439, 3.731], [8.557, 5.87, 3.932], [7.099, 10.968, 6.922], [0.412, 9.197, 10.247], [2.996, 5.902, 6.976], [7.754, 8.242, 7.147], [4.455, 7.924, 0.317], [10.925, 9.128, 7.245], [3.153, 5.475, 3.641], [3.839, 10.65, 0.497], [3.305, 8.763, 3.013], [0.583, 5.626, 7.508], [11.182, 0.581, 8.694], [9.646, 1.641, 11.182], [7.493, 6.661, 0.488], [1.304, 0.765, 0.071], [3.724, 2.827, 11.268], [1.656, 3.257, 9.165], [3.388, 8.43, 9.56], [8.54, 1.923, 4.922], [1.618, 6.178, 10.334], [8.508, 1.902, 8.218], [5.155, 9.04, 5.587], [8.189, 5.073, 7.187], [8.788, 10.097, 9.457], [3.002, 10.69, 9.546], [7.079, 9.735, 0.902], [10.95, 4.477, 3.153], [5.886, 4.256, 10.722], [9.987, 7.028, 8.465], [11.224, 1.442, 2.596], [0.771, 3.725, 0.681], [1.201, 0.946, 6.549], [6.019, 4.782, 2.639], [5.734, 7.379, 2.836], [2.074, 0.46, 2.916], [5.92, 2.788, 3.993], [5.735, 6.039, 5.576], [3.591, 3.952, 8.166], [9.695, 10.785, 5.9], [4.694, 7.284, 7.962], [10.172, 4.458, 9.663], [6.125, 2.061, 8.553]]}}, "run_times": ["melt and quenches on learned NEPs in LAMMPS, and an anneal on PET-MAD-S 1.6, 6 runs (117 to 119 atoms): 5,128 to 5,593 s each on 4 vCPUs (AMD EPYC).", "r²SCAN+rVV10 relaxation in VASP, 6 runs (117 to 119 atoms): 443 to 1,067 s each on 16 vCPUs (AMD EPYC, Intel Xeon).", "r²SCAN response to a field in VASP, 4 runs (117 atoms): 902 to 2,456 s each on 16 vCPUs (AMD EPYC, Intel Xeon).", "r²SCAN+rVV10 force constants in VASP, 4 runs (117 atoms): 525 to 699 s each on 16 vCPUs (AMD EPYC).", "r²SCAN+rVV10 elastic constants in VASP, 6 runs (117 to 119 atoms): 635 to 1,097 s each on 16 vCPUs (AMD EPYC, Intel Xeon).", "HSE06 levels in VASP, 4 runs (117 atoms): 107 to 167 s each on 16 vCPUs (AMD EPYC, Intel Xeon).", "r²SCAN optical spectrum in VASP, 4 runs (117 atoms): 333 to 592 s each on 16 vCPUs (AMD EPYC, Intel Xeon)."]}